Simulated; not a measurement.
{"formula": "BaZnF4", "space_group": "Cmc2_1", "property": "core-level binding energy in X-ray photoemission", "of": {"line": "F 1s"}, "method": {"name": "HSE06 without the valence electrons' spin–orbit coupling, with a core electron taken out of one atom in a supercell of 72 atoms, and the valence electrons relaxed (ΔSCF)", "program": "dft", "known_error": "In our tests without moments, this calculation in HSE06 missed 25 measured lines of B to Ti by 0.45 eV on average, mostly on the low side."}, "notes": ["The hole leaves the supercell charged. The DFT code adds 0.85 eV for its periodic images, with the electrons' permittivity of 2.4 to 2.5 that it gives in r²SCAN.", "Counted from the valence band's top, an energy tells as much of that top as of the atom's charge, and a spectrum that is counted from the Fermi level would lie higher.", "The sites of F are numbered as the structure lists them, and a value without a site is the mean over its atoms.", "The energies are the calculation's own, with no measured line to set their scale. In the supercell, the DFT code's search for a lower state of the electrons was off. Satellites, vibrations and surfaces are left out.", "The remaining notes are on the crystal's structure and ground state.", "The gap of a halide in r²SCAN is typically 25 to 35% too narrow, by our tests."], "structure": {"cell": {"a": 4.212, "b": 14.497, "c": 5.823}, "sites": [["Ba", "4a", 0, 0.1463, 0], ["Zn", "4a", 0, 0.4122, 0.0375], ["F", "4a", 0, 0.0777, 0.5483], ["F", "4a", 0, 0.3012, 0.2394], ["F", "4a", 0, 0.3312, 0.767], ["F", "4a", 0, 0.4718, 0.3615]], "relaxed_in": "r²SCAN", "starting_structure": "a measured one from the Crystallography Open Database"}, "values": {"binding_energy_from_the_valence_band_top_eV": 679.67, "binding_energy_from_the_valence_band_top_by_site_eV": {"F1": 679.51, "F2": 679.55, "F3": 679.58, "F4": 680.04}, "counted_from": "the valence band's top"}, "ground_state": {"method": "r²SCAN", "program": "dft", "energy_above_hull_meV_per_atom": 2, "magnetic_order": "none"}, "notes_on_the_results": {"notes": ["The same calculation in plain r²SCAN gives a mean of 681.92 eV. Part of that difference is the core's own, and alike in all of the element's crystals."]}, "run_times": {"this_property": ["HSE06 single point (12 atoms, 24 k-points): 13 s on 16 vCPUs (AMD EPYC).", "r²SCAN DFPT permittivity and Born charges with their ground state (12 atoms, 48 k-points, further k-points of its own for the field's response): 11 s on 16 vCPUs (AMD EPYC).", "pydefect, image-charge correction: 2 s on 4 vCPUs (AMD EPYC).", "HSE06 ΔSCF core-level binding energy from a ground state and a spin-polarised core-hole run, 4 runs (72 atoms, 4 k-points): 15 to 18 min each on 32 vCPUs (AMD EPYC), summing to 66 min.", "r²SCAN single point (12 atoms, 24 k-points): 7 s on 4 vCPUs (AMD EPYC).", "r²SCAN ΔSCF core-level binding energy from a ground state and a spin-polarised core-hole run, 4 runs (72 atoms, 4 k-points): 75 s to 1.7 min each on 16 vCPUs (AMD EPYC), summing to 6.1 min.", "Together these used 37 vCPU-hours."]}}